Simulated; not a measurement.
{"step": "CH3CH2NHCH3* → CH3NHCH2CH2* + H*", "face": "Ni(111)", "about": "Part of a network of reactions for the thermal atomic layer deposition of Ni on itself. The slab was cut from the crystal at rev-vdW-DF2's lattice (a = 3.497 Å), and is 6.1 Å thick, with its lowest 50% of atoms held. It's a magnet in rev-vdW-DF2, with up to 0.7 μB on an atom, and the learned potentials that proposed its structures take no spin. In rev-vdW-DF2's tests of this slab with Cl, CO and an adatom, a finer k-mesh than the energies' moved an energy of adsorption by up to 0.01 eV (0.8%), a wider cell (where the site was the same) by 0.007 eV (0.4%), and more held layers by 0.01 eV (0.6%), where the percentages are of those energies' mean size. r²SCAN+rVV10 makes the clean slab a stronger magnet than rev-vdW-DF2 does (0.81 μB an atom against 0.65), and can stand apart on it: counted from CH₄ and H₂, it puts a C atom 0.48 eV higher, against at most 0.13 on the pure metals without spin.", "method": "Plane-wave PAW DFT in our DFT code. rev-vdW-DF2 made the structures and vibrations, from starts that learned potentials proposed, and r²SCAN+rVV10, optB88-vdW and RPBE are single points on those structures. optB88-vdW is close kin to rev-vdW-DF2, so their agreement shows little, and RPBE has no dispersion, so it binds large fragments too weakly. A star marks what is adsorbed. Each fragment is alone in its cell on a clean face, where a film that grows is crowded and rough. Energies are electronic, with no zero-point energy unless they say so. The slab is Ni64, with its lowest 32 atoms held, in a cell of 0.85 nm² by 22.5 Å, with a dipole correction. Its k-mesh is 2×2 shifted for structures and 3×3 shifted for energies, which are extrapolated from a Gaussian smearing of 0.2 eV. Each energy had a search for lower electronic states. rev-vdW-DF2's also tested for a magnet, and the other methods have spin only where it found one. Wavenumbers are with the slab held still, so by the reduced mass the stretch of a bond to one of its atoms is too low, by up to about half where that atom is much the lighter. Reactants and products are each at their lowest found, and apart, from runs that aren't among those timed here. Free molecules and solids were relaxed in rev-vdW-DF2 too, in cells and meshes of their own, and each method has one cutoff for them and the slab. Atoms count as bonded within 1.22 times the sum of their covalent radii plus 0.1 Å, and hollows of different stacking aren't told apart.", "search": "The learned potential PET-MAD began 18 scans and 40 guesses with the bonds half made, and refined the lowest, which it also tried at 24 other places. Another learned potential climbed from 32 copies of the lowest tops. DFT tried 1 of the lowest paths, and a lower one may exist. Moves between sites and conformers are taken to be faster than the step. One calculator jumped between all these structures, which is the likely cause of any warning on its trajectory's energy.", "known_errors": ["Against 15 barriers of small molecules on Ru, Rh, Ir and NiAl, derived from measurements (three are those of functionals that match molecular beams, one of them RPBE), the mean absolute error was 0.41 eV (46% of the mean size) in rev-vdW-DF2, 0.50 (55%) in r²SCAN+rVV10, 0.35 (39%) in optB88-vdW and 0.16 (18%) in RPBE. On average rev-vdW-DF2 put the 7 from the gas 0.56 eV (77%) too low, the 5 splittings on the surface 0.29 eV (31%) too low and the 3 recombinations 0.28 eV (22%) too high. In rev-vdW-DF2, 29 differences between them of over 0.2 eV (0.87 on average) were 58% off, and 86% had the right sign. So rev-vdW-DF2 missed our pass mark (0.2 eV and 25%, with differences under 50% off and 85% right in sign). RPBE met it. Trends between faces are barely tested. No measured case had a halogen, a precursor or a large ligand, or was on Mo or a silicide.", "A random 162 steps were searched again on PET-MAD alone, about three times as hard and from another seed. In rev-vdW-DF2 its top was over 0.1 eV lower (about 14% of a typical barrier) in 24, and that much higher in 11. Only 10 of the lower ones were converged saddles that lead to the products, and those were at most 0.5 eV lower.", "As a test of the program alone, VASP made r²SCAN+rVV10 single points on the same structures for 1099 steps of smaller fragments without spin. Its barriers differed from our DFT code's by a mean 0.004 eV (0.6% of their mean size), and by at most 0.03."], "outcome": "The top is a saddle that was converged on DFT's forces, with a negative curvature along its mode. DFT relaxations from its two sides gave the structures before and after it. Those could stop at 0.05 eV/Å, so either may be a shelf and no true minimum.", "top_above_the_reactants_eV": {"rev-vdW-DF2": 0.73, "r²SCAN+rVV10": 0.74, "optB88-vdW": 0.83, "RPBE": 1.0, "range": "0.27 eV, 33% of their mean size (0.10 eV without RPBE)"}, "top_above_the_free_molecule_eV": {"rev-vdW-DF2": -0.48, "r²SCAN+rVV10": -0.6, "optB88-vdW": -0.46, "RPBE": 0.86, "range": "1.46 eV, 243% of their mean size (0.14 eV without RPBE)", "signs": "differ, but only by RPBE's"}, "reaction_energy_eV": {"rev-vdW-DF2": 0.06, "r²SCAN+rVV10": 0.03, "optB88-vdW": 0.13, "RPBE": 0.34, "range": "0.31 eV, 221% of their mean size (0.10 eV without RPBE)", "signs": "too near zero to tell"}, "rates": {"about": "By transition-state theory, at kT/h over the highest in free energy of the top and the two sides, with no tunnelling, diffusion or count of equivalent paths. Where two fragments meet, a constant is per site, and is to be multiplied by both coverages. The adsorbate's atoms vibrate harmonically on a rigid slab, with imaginary modes and those under 50 cm⁻¹ raised to that, which understates the entropy of what is loosely bound.", "°C": [200, 300, 400], "forward": {"rev-vdW-DF2_zero_point_change_to_the_top_eV": -0.17, "rev-vdW-DF2_prefactor_over_the_top_at_300_°C_per_s": "3.1e+12", "log10_rate_constant_per_s": {"rev-vdW-DF2": [6.5, 7.6, 8.4], "r²SCAN+rVV10": [6.4, 7.5, 8.3], "optB88-vdW": [5.5, 6.7, 7.6], "RPBE": [3.6, 5.2, 6.3], "range": [2.9, 2.4, 2.1], "range_without_RPBE": [1.0, 0.9, 0.8]}}, "backward": {"rev-vdW-DF2_zero_point_change_to_the_top_eV": -0.04, "rev-vdW-DF2_prefactor_over_the_top_at_300_°C_per_s": "2.2e+13", "log10_rate_constant_per_s": {"rev-vdW-DF2": [6.6, 7.8, 8.7], "r²SCAN+rVV10": [6.1, 7.4, 8.4], "optB88-vdW": [6.2, 7.5, 8.5], "RPBE": [6.7, 7.9, 8.8], "range": [0.6, 0.5, 0.4], "range_without_RPBE": [0.5, 0.4, 0.3]}}, "from_the_gas": {"about": "Of an ideal gas that is trapped at every collision, and then either leaves or takes this step, on 15 sites a nm².", "collisions_per_site_and_s_at_10_Pa": [11000.0, 9500.0, 8800.0], "log10_chance_per_collision": {"rev-vdW-DF2": [0.0, -0.2, -0.6], "r²SCAN+rVV10": [0.0, 0.0, -0.1], "optB88-vdW": [0.0, -0.3, -0.6], "RPBE": [-13.1, -11.6, -10.5], "range": [13.1, 11.6, 10.4], "range_without_RPBE": [0.0, 0.3, 0.5]}}}, "in_rev-vdW-DF2": {"apart": {"CH3CH2NHCH3*": "N to 1 Ni", "CH3NHCH2CH2*": "C to 1 Ni; N to 1 Ni", "H*": "H to 3 Ni"}, "along_the_path": {"before": {"eV_against_the_top_on_the_structures_mesh": -0.67, "parting_C1–H2_Å": 1.11, "bonded": "N to 1 Ni"}, "top": {"eV_against_the_top_on_the_structures_mesh": 0.0, "parting_C1–H2_Å": 1.56, "bonded": "C to 1 Ni; H to 2 Ni; N to 1 Ni"}, "after": {"eV_against_the_top_on_the_structures_mesh": -0.6, "parting_C1–H2_Å": 2.73, "bonded": "C to 2 Ni; H to 3 Ni; N to 1 Ni"}}, "at_the_top": {"bonds_to_the_slab_Å": {"C1–Ni(s)": [2.08], "H2–Ni(s)": [1.54, 1.79], "N8–Ni(s)": [2.04]}, "own_bonds_Å": {"C1–C5": 1.51, "C5–N8": 1.48, "N8–C10": 1.48}, "bader_charge_e": -0.04, "bader_charges_e": {"C1": -0.15, "C5": 0.32, "N8": -0.94, "C10": 0.29}, "work_function_eV": {"clean": 5.33, "with_it": 3.89}, "d_band_centre_of_the_bonded_atoms_when_clean_eV": -1.46, "moment_of_the_cell_μB": {"clean": 41.45, "with_it": 40.7}, "largest_move_of_a_slab_atom_Å": 0.18, "wavenumbers_cm-1": "803i 45 79 123 155 204 256 284 302 361 417 485 714 858 904 960 1007 1029 1062 1116 1149 1194 1250 1329 1382 1392 1405 1421 1431 1440 1651 2852 2899 2912 2928 2978 2979 3008 3288", "structure_Å": "C1 0.00 0.00 2.25; H2 -0.62 -0.95 1.19; H3 -0.03 1.10 2.31; H4 -0.85 -0.36 2.85; C5 1.28 -0.58 2.80; H6 1.35 -1.67 2.60; H7 1.31 -0.44 3.90; N8 2.49 0.05 2.21; H9 2.41 1.07 2.35; C10 3.71 -0.41 2.91; H11 3.85 -1.48 2.71; H12 4.58 0.13 2.52; H13 3.63 -0.25 4.00; Ni(s) 0.01 0.01 0.17; Ni(s) -1.22 -2.16 0.01; Ni(s) 2.53 -0.01 0.18"}}, "notes": ["No barrier was sought between the gas and its adsorbed state."], "run_times": ["a search for a fragment's poses with the learned potential PET-MAD (77 atoms): 374 s on 16 vCPUs (Intel Xeon).", "a search for a step's saddles with the learned potential PET-MAD (77 atoms): 801 s on 16 vCPUs (AMD EPYC).", "rev-vdW-DF2 search for a saddle and its ends in our DFT code, with the learned potential PET-MAD choosing the steps (77 atoms): 851 s on 16 vCPUs (Intel Xeon).", "rev-vdW-DF2 relaxation of a slab in our DFT code (64 atoms): 78 s on 16 vCPUs (AMD EPYC).", "rev-vdW-DF2 single point on a slab in our DFT code, with a search for lower electronic states, 3 runs (64 to 77 atoms): 145 to 168 s each on 16 vCPUs (AMD EPYC, Intel Xeon).", "r²SCAN+rVV10 single point on a slab in our DFT code, with a search for lower electronic states, 2 runs (64 to 77 atoms): 550 to 815 s each on 16 vCPUs (AMD EPYC, Intel Xeon).", "optB88-vdW single point on a slab in our DFT code, with a search for lower electronic states, 2 runs (64 to 77 atoms): 158 to 407 s each on 16 vCPUs (AMD EPYC, Intel Xeon).", "RPBE single point on a slab in our DFT code, with a search for lower electronic states, 2 runs (64 to 77 atoms): 316 to 404 s each on 16 vCPUs (Intel Xeon).", "searches for saddles and their ends with a learned potential, and not DFT (77 atoms): 18 s on one shared H100.", "rev-vdW-DF2 force constants of an adsorbate by finite differences in our DFT code, 3 runs (77 atoms): 907 to 2,934 s each on 16 vCPUs (Intel Xeon)."]}